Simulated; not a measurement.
{"formula": "Ba2IrGa", "space_group": "R3m", "property": "Mössbauer parameters", "of": {"nucleus": "193Ir"}, "method": {"name": "r²SCAN+rVV10", "program": "dft", "known_error": "These runs use the DFT code's usual PAW data, as the ground state did."}, "notes": ["The hyperfine field rests on the calculated magnetic order, leaves out its orbital and dipolar parts, which can be as large, and isn't given as a value. It has hardly been tested at this nucleus, and may be several times off.", "Spin–orbit coupling is left out, which can move the gradients at and beside Ir. In our tests it moved some heavy elements' by next to nothing, and Bi's in Bi₂Se₃ by over half."], "caution": "The crystal's structure or ground state is in some doubt; see the notes after the results.", "values": {"sites": {"Ir": {"isomer_shift_mm_per_s": 1.21, "quadrupole_splitting_mm_per_s": 3.36, "Vzz_1e21_V_per_m2": 21.8, "asymmetry": 0, "Vzz_axis": "along c", "contact_hyperfine_field_T": null}}}, "structure": {"cell": {"a": 4.382, "c": 26.139}, "sites": [["Ba", "3a", 0, 0, 0], ["Ba", "3a", 0, 0, 0.1659], ["Ir", "3a", 0, 0, 0.4161], ["Ga", "3a", 0, 0, 0.7497]], "relaxed_in": "r²SCAN+rVV10", "starting_structure": "a calculated one from the Open Quantum Materials Database"}, "ground_state": {"method": "r²SCAN+rVV10", "program": "dft", "energy_above_hull_meV_per_atom": 0, "magnetic_order": "ferromagnetic", "kind_of_order_is_decided_in_this_method": false}, "notes_on_the_results": {"notes": ["The parameters are for atoms at rest. Velocities are for the γ ray of 73 keV. The splitting has the sign of eQVzz, for the ground level's tabulated quadrupole moment Q of +751 mb (Stone, IAEA, INDC(NDS)-0833, 2021).", "At Ir the calculation gives a contact hyperfine field of −4.5 T, counted as positive along the crystal's net spin moment.", "By Löwdin's projections in the DFT code, Ir's d orbitals hold 8.19 electrons, and dxy + dx²−y² − (dxz + dyz)/2 − dz² is −0.10, with z along the axis of Vzz. These counts move charge from anions to cations, so they compare only between sites with like neighbours, and to about 0.03 electron. A positive imbalance makes Vzz more positive, but uneven p orbitals, which aren't counted, often outweigh it.", "The isomer shift is against Ir metal, from the density at the nucleus by a straight line that is fitted to the measured shifts of 7 sites. So few sites make the known error itself unsure, and five of them are complex ions, which we calculated in salts of our own choice.", "The remaining notes are on the crystal's structure and ground state.", "The magnetic order is undecided, since no order with opposed spins was tried. DFT often gives a metal weak moments that the real one lacks, so this one's may not be real.", "We don't give the band gap with spin–orbit coupling, which is in doubt."]}, "run_times": {"this_property": ["r²SCAN+rVV10 single point with electric field gradients (4 atoms, 8,000 k-points, spin-polarised): 2.8 min on 16 vCPUs (Intel Xeon).", "r²SCAN+rVV10 single point with electric field gradients on a coarser k-mesh as a check (4 atoms, 3,200 k-points, spin-polarised): 5.9 min on 4 vCPUs (Intel Xeon).", "r²SCAN+rVV10 single point (4 atoms, 1,728 k-points, spin-polarised): 69 s on 16 vCPUs (AMD EPYC).", "Together these used 87 vCPU-minutes."]}}